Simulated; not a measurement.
{"formula": "Cu3Sn", "space_group": "Cmcm", "property": "vacancy", "of": {"defect": "Cu vacancy", "site": ["Cu", "8g", 0.2484, 0.8557, 0.25], "charge": 0}, "method": {"name": "r²SCAN supercell, relaxed in a fixed cell", "program": "dft", "known_error": "In 25 pure metals the vacancy's energy was 0.3 eV from the measured one on average and up to 1.1 eV off; no alloy or metallic compound was checked, and of magnetic compounds only two oxides, whose O vacancies were 0.3 and 0.9 eV too high."}, "notes": ["It is in a supercell of 128 atoms that repeats every 10.2 Å.", "An element's sites are numbered in the order in which the structure lists them.", "The values leave out spin–orbit coupling.", "The remaining notes are on the crystal's structure and ground state.", "r²SCAN puts grey tin, the reference for Sn, about 0.1 eV per atom too far below white tin, the metal (against the real difference in Mehl et al., arXiv:2010.07168). So a metal's formation energy can be about 0.1 eV too high for each Sn atom, as our fit to measured intermetallics also finds, with a wide scatter. That changes its energy above the hull only where elemental Sn is a competing phase."], "caution": "Some of these results are doubtful; see the notes after them.", "values": {"formation_energy_with_its_atom_put_in_its_element_eV": 0.29, "the_same_with_no_atom_moved_eV": 0.44, "element_as": "fcc Cu (space group Fm-3m)", "change_of_net_moment_muB": 0.0}, "structure": {"cell": {"a": 5.465, "b": 38.391, "c": 4.28}, "sites": [["Cu", "4c", 0, 0.0376, 0.25], ["Cu", "4c", 0, 0.1617, 0.25], ["Cu", "4c", 0, 0.2872, 0.25], ["Cu", "4c", 0, 0.4131, 0.25], ["Cu", "8g", 0.2373, 0.9805, 0.25], ["Cu", "8g", 0.2441, 0.6055, 0.25], ["Cu", "8g", 0.2463, 0.7307, 0.25], ["Cu", "8g", 0.2484, 0.8557, 0.25], ["Sn", "4c", 0, 0.5426, 0.25], ["Sn", "4c", 0, 0.6681, 0.25], ["Sn", "4c", 0, 0.793, 0.25], ["Sn", "4c", 0, 0.9171, 0.25]], "relaxed_in": "r²SCAN", "starting_structure": "a measured one from the Crystallography Open Database"}, "ground_state": {"method": "r²SCAN", "program": "dft", "energy_above_hull_meV_per_atom": 30, "magnetic_order": "none"}, "notes_on_the_results": {"notes": ["Of the sites that DFT relaxed, the cheapest is Cu8.", "Relaxing moves the nearest atoms: 8 Cu by between 0.07 Å inwards and 0.08 Å outwards; 4 Sn by 0.13 Å inwards on average.", "A learned potential (PET-OMat) gave DFT its first guesses, and found no other low minimum by pushing the atoms around this vacancy. Also relaxed: Cu6, 0.01 eV higher (its largest move is Sn's 0.15 Å); Cu7, 0.01 eV higher (its largest move is Sn's 0.14 Å); Cu4, 0.03 eV higher (its largest move is Sn's 0.11 Å); Cu3, 0.03 eV higher; Cu2, 0.03 eV higher; Cu5, 0.05 eV higher; Cu1, 0.06 eV higher.", "The crystal lies above a mixture that has elemental Cu, so Cu's chemical potential in it may be above the element's, which would raise the energy by as much."]}, "run_times": {"this_property": ["Choice of a supercell: 1 s on 16 vCPUs (Intel Xeon).", "The learned potential PET-OMat, relaxations of a supercell with a vacancy (127 atoms, 8 defect positions): 74 s on 16 vCPUs (Intel Xeon).", "r²SCAN relaxation in a fixed cell, 9 runs (127 atoms, 12 k-points): from 2.8 min to 6.2 min (both of those: 4 steps) on 16 vCPUs (AMD EPYC), summing to 37 min.", "r²SCAN relaxation in a fixed cell (128 atoms, 12 k-points, 4 steps): 7 s on one H100 GPU.", "r²SCAN single point, 5 runs (127 atoms): from 5 s (12 k-points) to 18 s (96 k-points) on one H100 GPU, summing to 58 s.", "r²SCAN single point, 24 runs (127 atoms): from 2.0 min (12 k-points) to 31 min (96 k-points) on 16 vCPUs, summing to 3.0 h.", "r²SCAN single point, 7 runs: from 32 s (32 atoms, 48 k-points) to 8.7 min (127 atoms, 12 k-points) on 4 vCPUs, summing to 41 min.", "Together these used 60 vCPU-hours and 65 s of an H100.", "Its runs, timed or not, include those on the perfect crystal, but not any shared ones behind its element's energy."]}}